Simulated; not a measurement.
{"formula": "Dy2CdGe4O12", "space_group": "P-1", "property": "refractive index and optical absorption", "method": {"name": "r²SCAN by independent particles, moved to HSE06's gap, without excitons, local fields, phonons or spin–orbit coupling", "program": "our DFT code", "known_error": "We have no test with 4f electrons held in the core, and in our tests on 54 other crystals with direct gaps over 1.2 eV, it missed the refractive index measured below the gap by 3% on average."}, "notes": ["The 4f electrons of Dy are held in the core, so every transition from or to them is missing, and the real crystal can absorb light below these onsets.", "The remaining notes are on the crystal's structure and ground state.", "Dy is calculated as trivalent, with its 4f electrons held in the core, so their moment and levels are left out. Its PAW file is pslibrary's, regenerated with an added f projector that was set by agreement with VASP.", "The gap in r²SCAN is usually too narrow, but the 4f levels that are left out, above all Pr's and Tb's, can really lie inside a wide gap, and make the real one narrower still."], "structure": {"cell": {"a": 5.075, "b": 7.191, "c": 8.036, "alpha": 66.35, "beta": 88.08, "gamma": 80.02}, "sites": [["Dy", "2i", 0.0392, 0.7681, 0.4594], ["Cd", "1a", 0, 0, 0], ["Ge", "2i", 0.4205, 0.3808, 0.7881], ["Ge", "2i", 0.4566, 0.1616, 0.2246], ["O", "2i", 0.1989, 0.4294, 0.6115], ["O", "2i", 0.216, 0.0715, 0.3815], ["O", "2i", 0.2702, 0.7577, 0.2183], ["O", "2i", 0.2843, 0.2742, 0.0065], ["O", "2i", 0.2647, 0.0146, 0.7734], ["O", "2i", 0.4172, 0.6508, 0.7251]], "relaxed_in": "r²SCAN", "starting_structure": "a calculated one from the Open Quantum Materials Database"}, "values": {"refractive_index_at_long_wavelengths": 1.77, "electronic_permittivity": 3.13, "refractive_index_at_589_nm": 1.79, "refractive_index_at_589_nm_by_polarisation": {"at 34° from a": 1.77, "at 15° from c": 1.8, "at 48° from b": 1.81}, "birefringence_at_long_wavelengths": 0.039, "birefringence_at_589_nm": 0.04, "abbe_number": 47, "onset_of_direct_absorption_at_1_per_μm_eV": 4.98, "onset_above_band_gap_eV": 0.31, "onset_of_direct_absorption_at_10_per_μm_eV": 6.06, "direct_absorption_at_589_nm_per_μm": 0, "efficiency_of_an_ideal_solar_cell_0.5_μm_thick_by_direct_absorption_percent": 0.0}, "ground_state": {"method": "r²SCAN", "program": "our DFT code", "energy_above_hull_meV_per_atom": 24, "magnetic_order_without_4f_moments": "none"}, "notes_on_the_results": {"notes": ["Every transition is moved up by 1.13 eV, which makes the least direct gap 4.75 eV, as in HSE06. The band gap in HSE06 is 4.67 eV, and without phonons nothing is absorbed between the two.", "The transition across r²SCAN's least direct gap, at Γ, is forbidden or nearly so: its Kane energy 2|p|²/m is under 0.01 eV. The first transition at that point whose mean Kane energy is 1 eV or more lies 0.18 eV higher.", "Some polarisation reaches 1 per μm at 4.93 eV, and at 5.63 eV all of them do, a spread of 0.70 eV. The first polarisation lies at 30° from b and the last at 44° from a, 88° apart.", "Up to 12 eV, the mean ε₂, smoothed by 0.1 eV, has a peak of 3.1 at 9.6 eV.", "The onsets share the error of HSE06's gap. In our tests on crystals other than halides to which it gave 4 to 6 eV, HSE06 missed 14 measured band gaps by 0.4 eV on average, nearly always too narrow, and 28 edges of absorption by as much, either way."]}, "run_times": {"this_property": ["Our DFT code, HSE06 single point with band energies (19 atoms, 24 k-points, bands at 5 k-points): 2.7 min on 16 vCPUs (Intel Xeon).", "Our DFT code, r²SCAN single point with independent-particle optics (19 atoms, 72 k-points, 36-point k-mesh for the optics, 152 bands, k·p interpolation between the k-points): 17 s on 16 vCPUs (AMD EPYC).", "Our DFT code, r²SCAN single point with independent-particle optics (19 atoms, 72 k-points, 1 k-point for the optics, 43 empty bands): 15 s on 16 vCPUs (Intel Xeon).", "Together these used 52 vCPU-minutes."]}}